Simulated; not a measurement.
{"formula": "Mg4Sb2O9", "space_group": "P-3c1", "property": "effective masses", "method": {"name": "r²SCAN without spin–orbit coupling or phonons, as the bare bands' conductivity masses, averaged over each edge's carriers at 300 K", "program": "The DFT code and BoltzTraP2 26.3.1", "known_error": "We have no test on bands as narrow as its holes', whose masses depend strongly on the functional, and whose real carriers often hop as small polarons, while in our tests the electrons' masses of 12 semiconductors were 8% off HSE06's."}, "notes": ["A carrier's mass is the harmonic mean over directions.", "The distance to the next band is the least at one k-point, among the states within 0.1 eV of the edge.", "The remaining notes are on the crystal's structure and ground state.", "The gap in r²SCAN is typically 20 to 30% too narrow, by our tests."], "values": {"electron_mass_mₑ": 0.39, "electron_density_of_states_mass_mₑ": 0.38, "effective_density_of_conduction_states_at_300_K_per_cm3": 5.9e+18, "conduction_bottom_at": "Γ", "distance_to_the_next_conduction_band_eV": 0.77, "hole_mass_mₑ": 4.0, "hole_masses_by_direction_mₑ": {"in the ab plane": 9.8, "along c": 1.8}, "hole_density_of_states_mass_mₑ": 9.6, "effective_density_of_valence_states_at_300_K_per_cm3": 7.4e+20, "valence_top_at": "M", "distance_to_the_next_valence_band_eV": 0.0}, "structure": {"cell": {"a": 5.169, "c": 13.962}, "sites": [["Mg", "4d", "1/3", "2/3", 0.0175], ["Mg", "4d", "1/3", "2/3", 0.3131], ["Sb", "4c", 0, 0, 0.1441], ["O", "6f", 0.2864, 0, 0.25], ["O", "12g", 0.0288, 0.3525, 0.9144]], "relaxed_in": "r²SCAN", "starting_structure": "a calculated one from the Alexandria database"}, "ground_state": {"method": "r²SCAN", "program": "dft", "energy_above_hull_meV_per_atom": 0, "magnetic_order": "none"}, "run_times": {"this_property": ["r²SCAN single point with band energies, 6 runs (30 atoms, 36 k-points): from 10 s (bands at 25 k-points) to 37 s (bands at 320 k-points) on 16 vCPUs, summing to 3.0 min.", "BoltzTraP2, band interpolation and Boltzmann transport (30 atoms, 12 bands, 657 irreducible k-points): 33 s on 4 vCPUs (AMD EPYC).", "Together these used 50 vCPU-minutes."]}}